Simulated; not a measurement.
{"formula": "SrGaSi", "space_group": "Pmmm", "property": "orbital make-up of the electronic states", "method": {"name": "r²SCAN, with Löwdin's projections of the states", "program": "our DFT code", "known_error": "In our tests on 61 crystals, our DFT code and VASP agreed within 0.05 eV on a centre and 1 point on a share nine times in ten, but another choice of orbitals often changes a share by 10 to 60% of itself, and typically moves a centre by 0.1 eV, or by 0.3 for an early metal's d and 0.7 for a metal's p."}, "notes": ["Our DFT code projects the states on free atoms' orbitals, made orthogonal by Löwdin's method, and our own script averages over energy, so counts and shares are approximate.", "A shell's centre is the mean energy of the middle 80% of its filled states, over all its element's atoms, and its marks are the means around their 10% and 90% points. Its count includes its share of the bonds, so a formally empty shell has one too.", "Energies are from the Fermi level, and states are counted down to −17 eV. A shell may have gaps between its marks, so its centre is a mean and needn't be a level. Weight in a distant band can pull a mark far out, and the centre too.", "Densities of states are of both spins, and are converged to about 5%, except beside narrow peaks and in dips. Those at the Fermi level are averaged over about 0.1 eV, so beside a steep edge they take in its tail.", "The rest of the states lies in shells that aren't named, such as most elements' outer s, or in no orbital, as between the atoms. Most metals' empty p shells aren't projected on, so their neighbours' counts and shares take in part of that weight.", "The empty d shell of Sr is projected on for the shares, and not for the counts.", "The d shell of Sr is wide enough to take in part of the neighbours' states, so its weight at the Fermi level can be too high."], "values": {"filled_shells": {"Ga 4s": {"electrons_per_atom": 1.1, "centre_eV": -7.54, "lower_mark_eV": -10.2, "upper_mark_eV": -3.9}, "Ga 4p": {"electrons_per_atom": 2.7, "centre_eV": -3.07, "lower_mark_eV": -8.0, "upper_mark_eV": -0.8}, "Si 3p": {"electrons_per_atom": 3.3, "centre_eV": -3.37, "lower_mark_eV": -7.4, "upper_mark_eV": -1.2}}, "states_at_the_fermi_level_per_eV_per_atom": 0.33, "mean_states_per_eV_per_atom_in_ranges_from_the_fermi_level": {"−1.5 to 0 eV": 0.29, "−0.3 to 0 eV": 0.34, "0 to 0.3 eV": 0.33, "0 to 1.5 eV": 0.41}, "shares_at_the_fermi_level_percent": {"Sr 4d": 50, "Ga 4p": 22, "Si 3p": 19, "Ga 4s": 3, "the rest": 7}, "states_at_the_fermi_level_per_eV_per_atom_of_its_element": {"Sr 4d": 0.49, "Ga 4s": 0.025, "Ga 4p": 0.21, "Si 3p": 0.18}}, "structure": {"cell": {"a": 4.181, "b": 4.744, "c": 7.223}, "sites": [["Sr", "1a", 0, 0, 0], ["Sr", "1d", 0.5, 0, 0.5], ["Ga", "2r", 0, 0.5, 0.3305], ["Si", "2t", 0.5, 0.5, 0.1627]], "relaxed_in": "r²SCAN", "starting_structure": "a calculated one from the Alexandria database"}, "ground_state": {"method": "r²SCAN", "program": "our DFT code", "energy_above_hull_meV_per_atom": 0, "magnetic_order": "none"}, "notes_on_the_results": {"notes": ["Within 1.5 eV of the Fermi level the density of states, per eV and atom and averaged over about 0.1 eV, is highest (0.57) at the upper end of that range. Within 1.5 eV of the Fermi level it is lowest (0.20) at −0.80 eV."]}, "run_times": {"this_property": ["Our DFT code, r²SCAN single point with density of states, 2 runs (6 atoms, 360 k-points, 2,016-point k-mesh for the density of states): 13 to 16 s each on 16 vCPUs (AMD EPYC).", "Of these, the runs added for the analysis of the shells (methods run: r²SCAN) used 4.3 vCPU-minutes.", "Of these, the runs added for the analysis of the Fermi level (methods run: r²SCAN) used 3.5 vCPU-minutes.", "A calculation may also rest on runs that weren't added for it."]}}